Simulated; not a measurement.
{"formula": "Zr6ON", "space_group": "R-3", "property": "surface energy and work function", "of": {"face": "(1 0 -1 1)", "termination": "half a plane of O, with Zr at 0.46 Å beneath it as cut"}, "method": {"name": "r²SCAN on a slab", "program": "dft", "known_error": "In our r²SCAN tests, work functions were 0.2 eV too low on average and up to 0.7 (37 faces of 16 crystals), and five elements' mean surface energies within 21% of measurement; compounds' are untested."}, "notes": ["The surface stress is rough: in our test on one face of a metal, it went from 0.8 to 1.9 N/m with the mesh and the thickness.", "The cut leaves half of one plane on each side, and a face that ends in a whole plane can have very different values.", "The cut breaks 41.9 Zr–Zr (3.23 to 3.39 Å) and 9.7 Zr–O (2.28 Å) bonds per nm², for the two new faces together.", "The slab is bare and stoichiometric. A learned potential (PET-OMat) chose its cut and starting positions, from which r²SCAN relaxed it. A reconstruction may have been missed, and no other thickness was tried."], "structure": {"cell": {"a": 5.658, "c": 15.695}, "sites": [["Zr", "18f", 0.0033, 0.3473, 0.2495], ["O", "3a", 0, 0, 0], ["N", "3b", 0, 0, 0.5]], "relaxed_in": "r²SCAN", "starting_structure": "a calculated one from the Alexandria database", "slab": {"atoms": 48, "thickness_A": 14.0, "surface_cell": {"a": 6.17, "b": 10.1, "gamma": 95.6}}}, "values": {"surface_energy_J_per_m2": 1.91, "work_function_eV": 3.36, "tensile_surface_stress_averaged_over_directions_N_per_m": 2.4, "outer_atoms_move_out_from_slab_middle_A": {"O": -0.23}}, "ground_state": {"method": "r²SCAN", "program": "dft", "energy_above_hull_meV_per_atom": 0, "magnetic_order": "none"}, "notes_on_the_results": {"notes": ["Another cut of this face gives 1.95 J/m², as the mean of its two sides."]}, "run_times": {"this_property": ["The learned potential PET-OMat, first guess at the structure, which DFT may not use (8 atoms): 10 s on 4 vCPUs (AMD EPYC).", "The learned potential PET-OMat, screening and relaxations of candidate slabs, 4 runs (at most 112 atoms): from 50 s (1 face) to 4.5 min (14 faces) on 16 vCPUs (AMD EPYC), summing to 7.2 min.", "r²SCAN relaxation in a fixed cell, 5 runs (cell with vacuum): from 26 s (24 atoms, 49 k-points, 4 steps) to 2.2 min (56 atoms, 21 k-points, 9 steps) on 16 vCPUs (AMD EPYC), summing to 6.8 min.", "r²SCAN single point, 10 runs: from 24 s (8 atoms, 1,260 k-points) to 1.7 min (48 atoms, 54 k-points, cell with vacuum) on 16 vCPUs (AMD EPYC), summing to 9.1 min.", "Together these used 6.2 vCPU-hours.", "These runs were for 5 cuts of its faces together."]}}